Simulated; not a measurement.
{"formula": "ScRuPtAl", "space_group": "Pmmm", "property": "Bader charges", "method": {"name": "r²SCAN, with Bader's analysis of the density", "program": "our DFT code", "known_error": "In our tests on over 100 crystals, our DFT code's and VASP's mean charges of an element differed by 0.01 e in the median, and by about 0.3 e at most, in perchlorates, where our DFT code's match a calculation with all the electrons."}, "notes": ["A Bader charge is not an oxidation state: in a salt it's usually smaller, and in an alloy it also counts how the atoms share the space.", "Our own script averages the atoms' charges, and gives any maximum of the density on a bond between two like atoms of a non-metal or metalloid to those atoms.", "Electrons between the atoms, as in an electride, count as an atom's unless the density has a maximum there.", "The values leave out spin–orbit coupling."], "structure": {"cell": {"a": 3.264, "b": 4.271, "c": 4.349}, "sites": [["Sc", "1a", 0, 0, 0], ["Ru", "1f", 0.5, 0.5, 0], ["Pt", "1d", 0.5, 0, 0.5], ["Al", "1g", 0, 0.5, 0.5]], "relaxed_in": "r²SCAN", "starting_structure": "a calculated one from the Alexandria database"}, "values": {"mean_charges_e": {"Sc": 1.59, "Ru": -1.38, "Pt": -1.99, "Al": 1.78}, "mean_basin_volumes_Å3": {"Sc": 9.1, "Ru": 21.0, "Pt": 23.8, "Al": 6.7}}, "ground_state": {"method": "r²SCAN", "program": "our DFT code", "energy_above_hull_meV_per_atom": 17, "magnetic_order": "none"}, "run_times": {"this_property": ["Our DFT code, r²SCAN single point with Bader charges (4 atoms, 3,388 k-points): 25 s on 4 vCPUs (AMD EPYC)."]}}